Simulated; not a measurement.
{"formula": "MgB2", "space_group": "P6/mmm", "property": "sound speeds, the Debye temperature, and rough estimates of the thermal conductivity", "method": {"name": "Christoffel's equation for sound, starting from the crystal as relaxed in r²SCAN+D3", "program": "dft", "run_in": "r²SCAN+D3", "by_quantity": ["Debye temperature, longitudinal speed of sound, transverse speed of sound: r²SCAN+D3, from the elastic constants"], "in_general": "The elastic constants, from strained cells in the ground state's own method, give the speeds and the Debye temperature. Cahill's model gives the conductivity of a glass, and Slack's formula a rough one for the crystal, with no scattering calculated and the anharmonicity guessed from Poisson's ratio. In our test on 51 measured crystals, with r²SCAN's elastic constants, Slack's was typically off by a factor of 2.6, either way. The ground state's own program gives the stresses. Our own scripts fit the elastic constants to them, and apply the published formulas."}, "structure": {"cell": {"a": 3.055, "c": 3.488}, "sites": [["Mg", "1a", 0, 0, 0], ["B", "2d", "1/3", "2/3", 0.5]], "relaxed_in": "r²SCAN+D3", "starting_structure": "a measured one from the Crystallography Open Database"}, "values": {"longitudinal_sound_speed_of_a_polycrystal_in_km/s": 11.11, "shear_sound_speed_of_a_polycrystal_in_km/s": 7.01, "Debye_mean_of_the_sound_speeds_in_km/s": 7.52, "highest_sound_speed_in_any_direction_in_km/s": 13.03, "lowest_sound_speed_in_any_direction_in_km/s": 5.45, "acoustic_impedance_of_a_polycrystal_in_MRayl": 30.1, "Debye_temperature_from_the_elastic_constants_in_K": 1061, "least_lattice_thermal_conductivity_at_300_K_by_Cahill's_model_in_W/(m_K)": 1.76, "lattice_thermal_conductivity_at_300_K_by_Slack's_formula_in_W/(m_K)": null}, "notes_on_the_results": {"notes": ["Sound, from the elastic constants by the DFT code's r²SCAN+D3: in a polycrystal 11.11 km/s lengthwise and 7.01 in shear, from a bulk modulus of 157 GPa, a shear modulus of 133 GPa and a density of 2.70 g/cm³. Its acoustic impedance is 30.1 MRayl.", "The three waves' speeds in km/s are 13.03, 8.66 and 5.45 along a; 10.31, 5.45 and 5.45 along c. Over all directions they range from 5.45 to 13.03.", "Debye temperature: 1061 K, from a mean speed of 7.52 km/s, which is over the single crystal's directions and weights the slowest waves most.", "Cahill's model gives 1.76 W/(m K) at 300 K for the conductivity that its lattice would have as a glass, which is roughly the least that it could have.", "In r²SCAN+D3 it is a metal, whose electrons carry and scatter heat, so Slack's estimate is left out."]}, "run_times": {"this_calculation": ["r²SCAN+D3 relaxation in a fixed cell for the elastic constants, 4 runs (3 atoms, 12,096 k-points): from 7 s (1 step) to 57 s (3 steps) on 16 vCPUs (Intel Xeon), summing to 98 s."]}}